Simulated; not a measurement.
{"formula": "Ag2Te2Se3", "space_group": "P-1", "property": "band gap", "method": {"name": "HSE06, without phonons or spin–orbit coupling, but for the values that name the coupling", "program": "dft", "known_error": "In our tests HSE06 closed several narrow gaps, of up to 0.3 eV, and an optical one of 0.75 eV. A zero can also be false where the real crystal has a lower symmetry."}, "notes": ["The calculation keeps the crystal's symmetry, so it could miss a gap that needs orbitals or charges to order, or atoms to pair."], "caution": "The crystal's structure or ground state is in some doubt; see the notes after the results.", "structure": {"cell": {"a": 3.856, "b": 6.273, "c": 8.109, "alpha": 71.76, "beta": 89.69, "gamma": 72.98}, "sites": [["Ag", "2i", 0.1299, 0.7813, 0.337], ["Te", "2i", 0.4031, 0.2099, 0.1879], ["Se", "1a", 0, 0, 0], ["Se", "2i", 0.2062, 0.5792, 0.6665]], "relaxed_in": "r²SCAN+rVV10", "starting_structure": "a calculated one from the Alexandria database"}, "values": {"band_gap_eV": 0.0, "band_gap_with_spin_orbit_eV": 0.0}, "ground_state": {"method": "r²SCAN+rVV10", "program": "dft", "energy_above_hull_meV_per_atom": 93, "band_gap_eV": 0.0, "band_gap_with_spin_orbit_eV": 0.0, "magnetic_order": "none"}, "notes_on_the_results": {"notes": ["When HSE06 is made self-consistent with spin–orbit coupling, there is still no gap.", "The remaining notes are on the crystal's structure and ground state.", "Started from a learned potential's guess instead, DFT relaxes the crystal into another form, with space group P-1 and 26.11 Å³ per atom, which is 5 meV per atom lower, and which the energy above the hull doesn't count."]}, "run_times": {"this_property": ["HSE06 single point with band energies (7 atoms, 105 k-points, bands at 14 k-points): 26 s on 16 vCPUs (AMD EPYC).", "HSE06 single point (7 atoms, 105 k-points): 21 s on 16 vCPUs (AMD EPYC).", "r²SCAN+SOC single point with band energies (7 atoms, 180 k-points, with a search for the band edges over many further k-points): 34 s on 16 vCPUs (Intel Xeon).", "HSE06+SOC single point with band energies (7 atoms, 105 k-points, bands at 3 k-points): 3.9 min on 32 vCPUs (Intel Xeon).", "r²SCAN single point (7 atoms, 64 k-points): 12 s on 4 vCPUs (Intel Xeon).", "r²SCAN single point (7 atoms, 528 k-points): 10 s on 16 vCPUs (AMD EPYC).", "r²SCAN single point with band energies (7 atoms, 288 k-points, bands at 742 k-points): 21 s on 16 vCPUs (AMD EPYC).", "Together these used 2.6 vCPU-hours."]}}